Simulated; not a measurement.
{"formula": "Sr4CaRu3O12", "space_group": "Im-3m", "property": "magnetic moments under pressure", "method": {"name": "r²SCAN, from cells of slightly less and more volume with the shape and atoms relaxed, at 0 K", "program": "dft", "known_error": "In our tests of r²SCAN on three strongly magnetic metals, the net moment's fall with pressure was within 12% of the measured one in two of them, but three times too small in YFe₂, and in 29 crystals whose d ln m/d ln V was 1 or more, another meta-GGA found no magnetic order in half, and typically differed by a factor of two in the rest."}, "notes": ["The remaining notes are on the crystal's structure and ground state.", "Without a U, r²SCAN can turn an insulating oxide or halide with moments into a metal.", "r²SCAN can give a metal moments that are too large, or that the real one lacks, and can choose the wrong order."], "caution": "Some of these results are doubtful; see the notes after them.", "values": {"log_moment_slope_with_log_volume": null, "hydrostatic_bulk_modulus_GPa": 145}, "structure": {"cell": {"a": 8.04}, "sites": [["Sr", "8c", 0.25, 0.25, 0.25], ["Ca", "2a", 0, 0, 0], ["Ru", "6b", 0, 0.5, 0.5], ["O", "12d", 0.25, 0, 0.5], ["O", "12e", 0.267, 0, 0]], "relaxed_in": "r²SCAN", "starting_structure": "a calculated one from the Alexandria database"}, "ground_state": {"method": "r²SCAN", "program": "dft", "energy_above_hull_meV_per_atom": 82, "magnetic_order": "antiferromagnetic", "kind_of_order_is_decided_in_this_method": false}, "notes_on_the_results": {"notes": ["With 2% less and more volume (steps of 0.02 in ln V), and the shape and atoms relaxed, in the same magnetic order, the pressure changes by +3.12 and −2.66 GPa, which is a bulk modulus of 145 GPa.", "The integral of the spin density's size, which is 0.39 μB per atom, changes by −1.31% when squeezed and by +3.76% when stretched. Those make no single slope, as where the spin state changes. The squeezed side alone gives a d ln m/d ln V of 0.66 and the stretched side 1.88, and neither counts as a result.", "Its elastic constants didn't settle whether the structure is mechanically stable, and these results are for it with its symmetry kept.", "The remaining notes are on the crystal's structure and ground state.", "The magnetic order is undecided, since the lowest states are too close to rank with confidence.", "In its magnetic order, a distortion strains the crystal by up to 0.8% and shifts atoms by up to 0.03 Å, which is averaged out in the structure that is given.", "The ground state leaves out spin–orbit coupling, which is strong on Ru, and can change or remove the moments, and with them the order and any gap."]}, "run_times": {"this_property": ["r²SCAN relaxation in a fixed cell, 5 runs (40 atoms, 180 k-points, spin-polarised): from 33 s to 2.1 min (both of those: 4 steps) on 16 vCPUs, summing to 7.5 min."]}}